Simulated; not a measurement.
{"formula": "InGeTe3", "space_group": "R-3", "property": "Bader charges", "method": {"name": "r²SCAN+rVV10, with Bader's analysis of the density", "program": "our DFT code", "known_error": "In our tests on over 100 crystals, our DFT code's and VASP's mean charges of an element differed by 0.01 e in the median, and by about 0.3 e at most, in perchlorates, where our DFT code's match a calculation with all the electrons."}, "notes": ["A Bader charge is not an oxidation state: in a salt it's usually smaller, and in an alloy it also counts how the atoms share the space.", "Our own script averages the atoms' charges, and gives any maximum of the density on a bond between two like atoms of a non-metal or metalloid to those atoms.", "The values leave out spin–orbit coupling.", "The remaining notes are on the crystal's structure and ground state.", "Without spin–orbit coupling, a narrow gap in r²SCAN+rVV10 of a compound of Sb, Te, Hg or Tl can be too wide as well as too narrow.", "With spin–orbit coupling a gap in r²SCAN+rVV10 is usually too narrow, so it needn't be nearer the real one than the gap without."], "structure": {"cell": {"a": 7.144, "c": 21.591}, "sites": [["In", "6c", 0, 0, 0.1664], ["Ge", "6c", 0, 0, 0.4442], ["Te", "18f", 0.0012, 0.348, 0.4119]], "relaxed_in": "r²SCAN+rVV10", "starting_structure": "a calculated one from the Open Quantum Materials Database"}, "values": {"mean_charges_e": {"In": 0.89, "Ge": 0.33, "Te": -0.41}, "mean_basin_volumes_Å3": {"In": 20.2, "Ge": 19.8, "Te": 39.7}}, "ground_state": {"method": "r²SCAN+rVV10", "program": "our DFT code", "energy_above_hull_meV_per_atom": 0, "magnetic_order": "none"}, "run_times": {"this_property": ["Our DFT code, r²SCAN+rVV10 single point with Bader charges (10 atoms, 128 k-points): 29 s on 4 vCPUs (AMD EPYC)."]}}